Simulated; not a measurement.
{"formula": "Ca2SiO4", "space_group": "Pnma", "property": "point defect", "of": {"defect": "interstitial O"}, "method": {"name": "r²SCAN supercell at one k-point, searched from several starting structures in PBEsol, corrected for its size, and set against HSE06's band edges, with the energies of the states that are stable or nearly so from a larger supercell of 280 atoms", "program": "VASP 6.6.1, with our DFT code for the band edges and the permittivity, and pydefect 0.10.1 for the correction", "known_error": "This sort of defect wasn't checked systematically, but donors' levels deeper than 0.1 eV were 0.4 eV from measured ones on average, and anion vacancies' 0.6 eV; formation energies were 0.5 eV off for Schottky and Frenkel pairs, nearly all in halides, and a like calculation of neutral oxygen vacancies was 0.8 eV off; those tests had no larger supercell."}, "notes": ["Charges from +2 to −2 were calculated, in a supercell of 112 atoms whose images lie 12.2 Å apart. There, at one mean-value k-point, away from Γ, VASP relaxed 34 defect structures with PBEsol, and then, with r²SCAN, the best at each charge that the defect held. A relaxation stops, often at its first step in the second functional, once it is predicted to gain under 4 meV more in the first or 8 meV in the second, and that gain is counted. One that runs out of steps may have up to 50 meV left. The size correction (after Kumagai and Oba) uses a static permittivity of 7.2 to 8.1 by axis.", "The remaining notes are on the crystal's structure and ground state.", "The gap in r²SCAN is typically 20 to 30% too narrow, by our tests."], "caution": "Some of these results are doubtful; see the notes after them.", "values": {"host_band_gap_eV": 5.93, "stable_charges": [1, 0, -1, -2], "transition_levels": [{"charges": "+1/0", "above_valence_band_eV": 0.98, "below_conduction_band_eV": 4.95}, {"charges": "0/-1", "above_valence_band_eV": 2.6, "below_conduction_band_eV": 3.33}, {"charges": "-1/-2", "above_valence_band_eV": 3.36, "below_conduction_band_eV": 2.57}], "formation_energy_with_fermi_level_at_valence_band_top_eV": {"+1": 1.33, "0": 2.3, "-1": 4.9, "-2": 8.26}, "formation_energy_with_fermi_level_in_mid_gap_eV": 1.94, "growth_for_these_energies": {"favours_the_defect": "most", "chemical_potentials_from_elements_at_0_K_eV": {"O": -1.1}, "in_equilibrium_with": ["O₂ gas at 1000 K and 1 bar"]}, "opposite_growth": {"chemical_potentials_from_elements_at_0_K_eV": {"O": -5.2}, "in_equilibrium_with": ["solid CaO from the Materials Project", "solid CaSi₂ from the Materials Project"], "adds_to_formation_energy_eV": 4.1}, "unpaired_electrons": {"+1": 1, "0": 0, "-1": 1, "-2": 0}, "capture_of_a_carrier": {"charge_before": 0, "captures": "electron", "zero_phonon_line_eV": 3.33, "relaxation_energy_eV": 3.68, "mean_phonon_energy_meV": null, "huang_rhys_factor": null, "classical_barrier_to_nonradiative_capture_eV": null, "emission_peak_if_radiative_eV": null, "emission_width_at_300_K_eV": null}}, "structure": {"cell": {"a": 11.206, "b": 6.748, "c": 5.075}, "sites": [["Ca", "4a", 0, 0, 0], ["Ca", "4c", 0.2193, 0.25, 0.4903], ["Si", "4c", 0.4036, 0.25, 0.9272], ["O", "4c", 0.0391, 0.25, 0.7028], ["O", "4c", 0.4073, 0.25, 0.2475], ["O", "8d", 0.1623, 0.5555, 0.297]], "relaxed_in": "r²SCAN", "starting_structure": "a measured one from the Crystallography Open Database"}, "ground_state": {"method": "r²SCAN", "program": "our DFT code", "energy_above_hull_meV_per_atom": 0, "magnetic_order": "none"}, "notes_on_the_results": {"notes": ["Aligned by the mean electrostatic potential, HSE06's valence-band top lies 0.79 eV below r²SCAN's, and its conduction-band bottom 0.34 eV above r²SCAN's, whose gap is 4.80 eV with the supercell's settings. Unless it is said below, a deep level stays put while those edges move, so its depth changes by that edge's shift.", "With r²SCAN, VASP also relaxed the states that are stable or nearly so in a larger supercell, of 280 atoms whose images lie 16.6 Å apart, and corrected them likewise. That changed their energies by 0.00 eV at +1, −0.01 eV at 0, 0.00 eV at −1 and 0.00 eV at −2. The results include those changes, while the structures, the relaxation that follows a capture and any other state's energy are the first cell's. Counting from the valence-band top, the first cell alone gave (+1/0) at 0.98 eV; (0/−1) at 2.60 eV; (−1/−2) at 3.35 eV.", "At a charge of −2, it has 4 Ca at 2.20 to 2.41 Å and 1 O at 2.51 Å. At a charge of −1, with one unpaired electron and 76% of the atoms' spin on one O, it has 1 O at 2.18 Å and 4 Ca at 2.26 to 2.51 Å. At a charge of 0, it has 1 O at 1.51 Å. At a charge of +1, with one unpaired electron and 86% of the atoms' spin on three O, it has 1 O at 1.39 Å.", "From its element at 0 K, whatever else that would form, it costs 1.10 eV less.", "At a charge of 0 the defect can capture an electron from the conduction-band bottom, which frees 3.33 eV. The atoms then rearrange, by 7.9 amu^½ Å in mass-weighted distance, and give 3.68 eV to phonons, which is more than that, so it gives off no light. Of that relaxation, 0.24 eV is the correction for the cell's size, mostly for the ions' polarisation beyond it. The motion and its forces are only those within the cell. An atom moves by 1.5 Å or more, so that distance is too long if a like site lies nearer. By the forces that set off that motion, the phonons' mean energy is 24 meV, and so the Huang–Rhys factor is 151. The two states' parabolas cross 0.01 eV up, which is the classical barrier to capture without light. Any error in HSE06's gap passes into these energies. One pair of parabolas doesn't describe so long a move, so the phonons' energy, the Huang–Rhys factor and the barrier can't be trusted. In our tests in GaN, this method's emission peaks were 0.15 to 0.9 eV too low.", "These numbers aren't settled, and are only for information. With the Fermi level at the valence-band top, the formation energy came out at 3.25 eV at a charge of +2.", "O₂ is taken as no richer than at 1000 K and 1 bar, and all else is at 0 K. With the Fermi level less than 1.80 eV below the conduction-band bottom its energy is below zero, so it would form until it had pushed the Fermi level back.", "Each charge's spin was chosen at a k-point that splits degenerate levels, and in PBEsol unless another came close there, so a higher one may be the true one. Only its likeliest places were calculated, so a lower one may have been missed. Only the nearest neighbours are listed, so longer bonds may be left out. HSE06 often makes so wide a gap too narrow, by a few tenths of an eV or, in the widest, by over 2 eV, so levels may lie further from one edge or both than is given, and one just inside the true gap may be missed. The edges' error also passes into the formation energies of charged states, and of those with a shallow or localised carrier."]}, "run_times": {"this_property": ["Our DFT code, r²SCAN single point (28 atoms, 24 k-points): 14 s on 4 vCPUs (AMD EPYC).", "Our DFT code, HSE06 single point with band energies (28 atoms, 18 k-points, bands at 8 k-points): 2.5 min on 16 vCPUs (AMD EPYC).", "Our DFT code, r²SCAN single point with band energies (28 atoms, 64 k-points, bands at 4 k-points): 24 s on 4 vCPUs (AMD EPYC).", "Our DFT code, r²SCAN DFPT Γ-point phonons, permittivity and Born charges with their ground state (28 atoms, 24 k-points, further k-points of its own for the field's response): 63 s on 16 vCPUs (AMD EPYC).", "pydefect, finite-size charge corrections, 33 runs: 2 to 4 s each on 4 vCPUs, summing to 76 s.", "Its runs, timed or not, include those on the perfect crystal, and any on an element, but not those behind its hull of competing phases."]}}